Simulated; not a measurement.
{"formula": "Sc12Co5Sn", "space_group": "Immm", "property": "relaxed structure and formation energy", "method": {"name": "r²SCAN", "program": "dft", "known_error": "On magnetic metals in our tests, it missed measured formation enthalpies by 0.08 eV per atom and volumes by 2% on average. Its competing phases and elements may have used any of our builds. Put on one zero, their energies agreed within 0.13 meV per atom in nine of ten, but about one magnetic run in fifty ended in another state."}, "notes": ["A learned potential took the relaxation's first steps, and DFT finished it. No distortion of lower symmetry was looked for, except any that an order of spins or orbitals brings, so the crystal may be unstable against one.", "The values with spin–orbit coupling rest on a further run, with no atom moved and the spins started along c. All the others leave it out.", "The hull is built from a list of measured and predicted phases of these elements, in the same method. Most of those were relaxed by a learned potential and then loosely by DFT, which in a few left the potential's cell as it was.", "In our tests the cohesive energies of 22 transition metals missed by 0.4 eV per atom on average, and a compound carries its elements' errors in proportion.", "The states at the Fermi level are averaged over about 0.1 eV.", "A label such as Sc1 counts that element's sites, in the structure's order.", "The formation energy is relative to hcp Sc (ferromagnetic in r²SCAN, unlike the real metal; the moments lower that metal by about 40 meV per Sc atom), ferromagnetic fcc Co (lower in r²SCAN than its usual form) and grey Sn.", "Our list of phases has no other structure of this formula, so none was compared.", "r²SCAN puts the magnetic metals Cr, Fe and Co too low in energy beside many of their compounds, so one that has been made can seem unstable, most of all where that element is among its competing phases. In our tests, the formation energies of CoSb, Co₂P, Zr₂Co, HfCo₂, FeGe, FeSi and Cr₃Si lay about 0.1 to 0.2 eV per atom above measured ones, but those of Pt's alloys with Cr or Fe (CrPt₃, FePt, FePt₃ and Fe₃Pt) lay about as far below. r²SCAN puts grey tin, the reference for Sn, about 0.1 eV per atom too far below white tin, the metal (against the real difference in Mehl et al., arXiv:2010.07168). So a metal's formation energy can be about 0.1 eV too high for each Sn atom, as our fit to measured intermetallics also finds, with a wide scatter. That changes its energy above the hull only where elemental Sn is a competing phase.", "r²SCAN can give a metal moments that are too large, or that the real one lacks, and can choose the wrong order."], "caution": "Some of these results are doubtful; see the notes after them.", "structure": {"cell": {"a": 8.745, "b": 8.716, "c": 9.197}, "sites": [["Sc", "8l", 0, 0.3015, 0.3118], ["Sc", "8m", 0.1996, 0, 0.2194], ["Sc", "8n", 0.1849, 0.2804, 0], ["Co", "2a", 0, 0, 0], ["Co", "4e", 0.3712, 0, 0], ["Co", "4j", 0.5, 0, 0.3832], ["Sn", "2c", 0.5, 0.5, 0]], "relaxed_in": "r²SCAN", "before_relaxation": {"source": "a calculated one from the Alexandria database", "space_group": "Immm", "cell": {"a": 8.671, "b": 8.706, "c": 9.247}, "sites": [["Sc", "8l", 0, 0.3035, 0.315], ["Sc", "8m", 0.1956, 0, 0.2202], ["Sc", "8n", 0.1844, 0.2795, 0], ["Co", "2a", 0, 0, 0], ["Co", "4e", 0.3618, 0, 0], ["Co", "4j", 0.5, 0, 0.3812], ["Sn", "2c", 0.5, 0.5, 0]]}}, "values": {"formation_energy_eV_per_atom": -0.285, "energy_above_hull_meV_per_atom": 0, "cohesive_energy_eV_per_atom": 4.46, "band_gap_eV": 0.0, "states_at_fermi_level_per_eV_per_atom": 0.55, "unenhanced_sommerfeld_coefficient_mJ_per_K2_per_mol_of_atoms": 1.31, "density_g_per_cm3": 4.51, "volume_Å3_per_atom": 19.47, "magnetic_order": "ferrimagnetic", "kind_of_order_is_decided_in_this_method": false, "net_moment_μB_per_formula_unit": 0.44, "formation_energy_with_spin_orbit_eV_per_atom": -0.286, "band_gap_with_spin_orbit_eV": 0.0, "states_at_fermi_level_with_spin_orbit_per_eV_per_atom": 0.54, "dimensions_of_bonding": 3, "is_polar": false, "nearest_neighbours_Å": {"Co–Co": 2.15, "Sc–Co": 2.49, "Sc–Sn": 3.12}, "neighbours": {"Sc1": "3 Co (1 at 2.49 and 2 at 2.69 Å), 1 Sn at 3.15 Å and 10 Sc at 3.16 to 3.46 Å", "Sc2": "3 Co (1 at 2.51, 1 at 2.67 and 1 at 3.03 Å, the nearest two 77° apart), 1 Sn at 3.12 Å and 9 Sc at 3.16 to 3.49 Å", "Sc3": "4 Co (2 at 2.73, 1 at 2.93 and 1 at 2.94 Å), 9 Sc at 3.17 to 3.37 Å and 1 Sn at 3.36 Å", "Co1": "8 Sc (4 at 2.67 and 4 at 2.93 Å)", "Co2 and Co3": "1 Co at 2.15 to 2.25 Å and 8 Sc at 2.49 to 3.03 Å", "Sn": "12 Sc (4 at 3.12, 4 at 3.15 and 4 at 3.36 Å) [icosahedron]"}, "lowest_mixture_of_other_formulas": [{"formula": "ScCo", "space_group": "Pm-3m", "share_of_atoms": 0.556, "formation_energy_eV_per_atom": -0.295, "structure_is_from": "the Materials Project"}, {"formula": "Sc3Sn", "space_group": "P6_3/mmc", "share_of_atoms": 0.222, "formation_energy_eV_per_atom": -0.509, "structure_is_from": "the Materials Project"}, {"formula": "Sc", "share_of_atoms": 0.222}], "energy_above_that_mixture_meV_per_atom": -8}, "notes_on_the_results": {"notes": ["The relaxed crystal is itself among the listed phases, one from Alexandria.", "The magnetic order is undecided, since the lowest states are too close to rank with confidence."]}, "run_times": {"relaxation_and_ground_state": ["The learned potential PET-OMat, first guess at the structure, which DFT may not use (18 atoms): 10 s on 4 vCPUs (AMD EPYC).", "r²SCAN single point, 2 runs (18 atoms): 20 s (5×5×5 k-mesh, light settings) and 31 s (3×3×3 k-mesh, spin-polarised) on 4 vCPUs (AMD EPYC).", "r²SCAN single point, 28 runs (spin-polarised): from 21 s (18 atoms, 5×5×5 k-mesh, light settings) to 2.8 min (36 atoms, 96 k-points, light settings) on 16 vCPUs (AMD EPYC), summing to 35 min.", "r²SCAN relaxation (18 atoms, 108 k-points, spin-polarised, 7 steps): 56 s on 16 vCPUs (AMD EPYC).", "r²SCAN single point with band energies (18 atoms, 256 k-points, bands at 153 k-points, spin-polarised): 95 s on 16 vCPUs (AMD EPYC).", "r²SCAN single point with density of states (18 atoms, 4×4×4 k-mesh, 8×8×8 k-mesh for the density of states, spin-polarised): 46 s on 16 vCPUs (AMD EPYC).", "r²SCAN+SOC single point with density of states (18 atoms, 4×4×4 k-mesh, 8×8×8 k-mesh for the density of states): 2.6 min on 16 vCPUs (AMD EPYC).", "Together these used 11 vCPU-hours."]}}